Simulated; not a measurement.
{"series": "Core levels after adsorption of the hydrides of group 15 on bare In₀.₅Ga₀.₅As(110)", "what_changes": "the element", "about": "These values are gathered from the members' own records, and the series may have further members that aren't given here. A pair of members is compared in the methods that have both. The methods disagree on it if two put it in opposite orders, each by more than any stated margin, and it's otherwise too close to tell if one is within that margin. Signs are counted likewise. A percentage is null where the mean size is within the margin. Agreement between methods doesn't show that they're right.", "quantities": [{"quantity": "shift of the named atom's line from the free molecule's, in eV", "methods_and_checks": ["Plane-wave PAW DFT in VASP 6.6.1, as the difference of total energies with and without a core hole, corrected on a surface for the hole's periodic images. Each functional takes the same structure, which r²SCAN+rVV10 in our DFT code relaxed, mostly from a learned potential's proposal. Each element's binding energies are tied to one measured line, so the functionals' agreement on their size shows little, and it's their changes between members that test them. The runs have a frozen core, and on our test molecules r²SCAN's 2p shifts of Al, Si, P and S were on average 6 to 7% larger than all-electron PySCF's, by up to 0.6 eV, and some metals' were off by as large a share or more. A small shift whose initial- and final-state parts nearly cancel can be off by a larger one. A member with unlike atoms of an element gives the sort that its note names. Unless the quantity names an element, that atom can be of another element from one member to the next, as the one that binds comes first. Outside metals each face has its own zero, its vacuum level, so a change of binding energy between faces includes that of their potentials, and spectra wouldn't show it as it stands. Members can differ in their site and coverage, and their own records have the known errors."], "members": [{"member": "NH3", "note": "1s of N in NH3, bonded to 3 H, and to Ga of the surface; counted from free NH3's N bonded to 3 H; its sort is unchecked against measurements", "r²SCAN": -0.2, "HSE06": -0.17, "PBEsol": -0.34}, {"member": "PH3", "note": "2p3/2 of P in PH3, bonded to 3 H, and to Ga of the surface; counted from free PH3's P bonded to 3 H; its sort is unchecked against measurements", "r²SCAN": -0.8, "HSE06": -0.78, "PBEsol": -0.96}, {"member": "AsH3", "note": "3d5/2 of As in AsH3, bonded to 3 H, and to Ga of the surface; counted from free AsH3's As bonded to 3 H; its sort is unchecked against measurements", "r²SCAN": -0.94, "HSE06": -0.92, "PBEsol": -1.08}], "agreement": {"margin": 0.1, "all methods": {"on_each_member's_sign": {"agree": 3, "disagree": 0}, "on_each_pair's_order": {"agree": 3, "disagree": 0}}, "HSE06 against r²SCAN": {"on_each_member's_sign": {"agree": 3, "disagree": 0}, "on_each_pair's_order": {"agree": 3, "disagree": 0}, "mean_difference": 0.0233, "mean_absolute_difference_as_percent_of_the_mean_size": 3.6, "mean_absolute_difference_in_changes_between_members_as_percent_of_their_mean_size": 1.4}, "PBEsol against r²SCAN": {"on_each_member's_sign": {"agree": 3, "disagree": 0}, "on_each_pair's_order": {"agree": 3, "disagree": 0}, "mean_difference": -0.147, "mean_absolute_difference_as_percent_of_the_mean_size": 22.7, "mean_absolute_difference_in_changes_between_members_as_percent_of_their_mean_size": 2.7}}}, {"quantity": "shift from the substrate's own line, of a surface atom that the species has changed, in eV", "methods_and_checks": ["Plane-wave PAW DFT in VASP 6.6.1, as the difference of total energies with and without a core hole, corrected on a surface for the hole's periodic images. Each functional takes the same structure, which r²SCAN+rVV10 in our DFT code relaxed, mostly from a learned potential's proposal. Each element's binding energies are tied to one measured line, so the functionals' agreement on their size shows little, and it's their changes between members that test them. The runs have a frozen core, and on our test molecules r²SCAN's 2p shifts of Al, Si, P and S were on average 6 to 7% larger than all-electron PySCF's, by up to 0.6 eV, and some metals' were off by as large a share or more. A small shift whose initial- and final-state parts nearly cancel can be off by a larger one. A member with unlike atoms of an element gives the sort that its note names. Unless the quantity names an element, that atom can be of another element from one member to the next, as the one that binds comes first. Outside metals each face has its own zero, its vacuum level, so a change of binding energy between faces includes that of their potentials, and spectra wouldn't show it as it stands. Members can differ in their site and coverage, and their own records have the known errors."], "members": [{"member": "NH3", "note": "2p3/2 of surface Ga bonded to 3 As, and to N of the species; its sort is unchecked against measurements", "r²SCAN": 0.04, "HSE06": 0.04, "PBEsol": 0.04}, {"member": "PH3", "note": "2p3/2 of surface Ga bonded to 3 As, and to P of the species; its sort is unchecked against measurements", "r²SCAN": 0.07, "HSE06": 0.07, "PBEsol": 0.08}, {"member": "AsH3", "note": "2p3/2 of surface Ga bonded to 3 As, and to As of the species; its sort is unchecked against measurements", "r²SCAN": 0.11, "HSE06": 0.12, "PBEsol": 0.12}], "agreement": {"margin": 0.1, "all methods": {"on_each_member's_sign": {"agree": 1, "disagree": 0, "too_close_to_tell": 2}, "on_each_pair's_order": {"agree": 0, "disagree": 0, "too_close_to_tell": 3}}, "HSE06 against r²SCAN": {"on_each_member's_sign": {"agree": 1, "disagree": 0, "too_close_to_tell": 2}, "on_each_pair's_order": {"agree": 0, "disagree": 0, "too_close_to_tell": 3}, "mean_difference": 0.00333, "mean_absolute_difference_as_percent_of_the_mean_size": null, "mean_absolute_difference_in_changes_between_members_as_percent_of_their_mean_size": null}, "PBEsol against r²SCAN": {"on_each_member's_sign": {"agree": 1, "disagree": 0, "too_close_to_tell": 2}, "on_each_pair's_order": {"agree": 0, "disagree": 0, "too_close_to_tell": 3}, "mean_difference": 0.00667, "mean_absolute_difference_as_percent_of_the_mean_size": null, "mean_absolute_difference_in_changes_between_members_as_percent_of_their_mean_size": null}}}]}